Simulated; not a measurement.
{"formula": "CuN3", "space_group": "I4_1/amd", "property": "electric field gradients and quadrupole couplings", "method": {"name": "r²SCAN+rVV10", "program": "dft", "known_error": "In our tests on 74 crystals, 83 quadrupole couplings of various elements lay typically 10% from the measured ones, and within 25% four times in five, though small ones can be far off."}, "notes": ["The gradients are for atoms at rest. Vzz is the tensor's principal value of largest size. A coupling is the size of eQVzz/h, for the isotope's tabulated quadrupole moment Q (Stone, IAEA, INDC(NDS)-0833, 2021). A site's number counts its element's sites in the structure's order.", "The remaining notes are on the crystal's structure and ground state.", "r²SCAN makes azides too stable beside N₂. So an azide can seem stable though the real one would release energy by giving off N₂."], "caution": "The crystal's structure or ground state is in some doubt; see the notes after the results.", "values": {"sites": {"Cu": {"Vzz_1e21_V_per_m2": -7.44, "asymmetry": 0.69, "Vzz_axis": "towards a neighbouring N", "isotope": "63Cu", "quadrupole_coupling_size_MHz": 39.6, "highest_NQR_line_MHz": 21.3}, "N1": {"Vzz_1e21_V_per_m2": 1.3, "asymmetry": 0.42, "isotope": "14N", "quadrupole_coupling_size_MHz": 0.64, "highest_NQR_line_MHz": 0.548}, "N2": {"Vzz_1e21_V_per_m2": 4.78, "asymmetry": 0.08, "isotope": "14N", "quadrupole_coupling_size_MHz": 2.36, "highest_NQR_line_MHz": 1.82}}}, "structure": {"origin_choice": 2, "cell": {"a": 7.916, "c": 5.81}, "sites": [["Cu", "8c", 0, 0, 0], ["N", "8d", 0, 0, 0.5], ["N", "16h", 0, 0.0653, 0.6824]], "relaxed_in": "r²SCAN+rVV10", "starting_structure": "a calculated one from the Materials Project"}, "ground_state": {"method": "r²SCAN+rVV10", "program": "dft", "energy_above_hull_meV_per_atom": 598, "magnetic_order": "none"}, "notes_on_the_results": {"notes": ["By Löwdin's projections, Cu's d orbitals hold 9.71 electrons, and dxy + dx²−y² − (dxz + dyz)/2 − dz² is +0.16, with z along the axis of Vzz. These counts move charge from anions to cations, so they compare only between sites with like neighbours, and to about 0.03 electron. A positive imbalance makes Vzz more positive, but uneven p orbitals, which aren't counted, often outweigh it.", "The remaining notes are on the crystal's structure and ground state.", "The crystal's relaxation began in space group I4_1/a with 16 atoms in the primitive cell, and ended within 0.03 Å of the higher symmetry of space group I4_1/amd.", "The crystal's strongest bonds, judged by their lengths, formed chains before its relaxation, and now form a three-dimensional network.", "At its size, the gap in r²SCAN+rVV10 is typically 20 to 40% too narrow, by our tests, and can be under half the real one."]}, "run_times": {"this_property": ["r²SCAN+rVV10 single point with electric field gradients (16 atoms, 256 k-points): 25 s on 4 vCPUs (Intel Xeon).", "r²SCAN+rVV10 single point (16 atoms, 256 k-points): 26 s on 4 vCPUs (Intel Xeon).", "Together these used 3.4 vCPU-minutes."]}}